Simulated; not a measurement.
{"formula": "FePd3", "space_group": "I4/mmm", "property": "magnetocrystalline anisotropy and orbital moments", "method": {"name": "r²SCAN with spin–orbit coupling, in the projected form, by second variation, summed by tetrahedra", "program": "dft", "known_error": "On 20 ferromagnetic metals in our tests, given their measured structures and orders, it had the measured easy direction for 16 and the anisotropy constant within a factor of two for 10, but another order can reverse its sign. r²SCAN has no unique form for spins that can tilt. On 60 random magnets with small cells, in the DFT code but with smearing, older PAW data and coarser k-meshes, the spin–orbit part in its multicollinear form, which we trust less, differed from the projected form's by a median of 21%, and had the other sign for 6. In the projected form, second variation came within 10% of self-consistent runs for 56 of the 58 of those that had both."}, "notes": ["An element's sites are numbered as they come in the structure.", "The remaining notes are on the crystal's structure and ground state.", "r²SCAN puts the magnetic metals Cr, Fe and Co too low in energy beside many of their compounds, so one that has been made can seem unstable, most of all where that element is among its competing phases.", "r²SCAN can give a metal moments that are too large, or that the real one lacks, and can choose the wrong order."], "caution": "The crystal's structure or ground state is in some doubt; see the notes after the results.", "values": {"anisotropy_constant_MJ_per_m3": -1.9, "anisotropy_energy_meV_per_magnetic_atom": -0.68, "easy_plane_at_right_angles_to": "c", "direction_is_clear_of_the_k_point_error": true, "field_that_turns_it_out_of_the_plane_T": 5.7, "spin_magnetisation_T": 0.84, "orbital_moments_μB": {"spins along c": {"Fe": 0.06, "Pd1": 0.019, "Pd2": 0.03}, "spins along a": {"Fe": 0.068, "Pd1": 0.018, "Pd2": 0.032}}}, "measured": ["Measured on FePd3 (Pm-3m): saturation moment per atom 1.1 μB (magnetic induction).", "Measured on FePd3 (Cu3Au type (L1_2), Pm-3m): saturation moment per atom 0.975 μB.", "Measured on FePd3 (Pm-3m): saturation moment per atom 1.147 μB (experimental moment per unit cell)."], "structure": {"cell": {"a": 3.883, "c": 7.633}, "sites": [["Fe", "2a", 0, 0, 0], ["Pd", "2b", 0, 0, 0.5], ["Pd", "4d", 0, 0.5, 0.25]], "relaxed_in": "r²SCAN", "starting_structure": "a calculated one from the Open Quantum Materials Database"}, "ground_state": {"method": "r²SCAN", "program": "dft", "energy_above_hull_meV_per_atom": 6, "magnetic_order": "ferromagnetic"}, "notes_on_the_results": {"notes": ["Spin–orbit coupling is added to the collinear state by second variation. In r²SCAN the spin moments within atomic spheres are Fe 3.52, Pd1 0.20, Pd2 0.31 μB. The magnetic atoms are taken to be those of Fe.", "The spins lie in the plane at right angles to c. Along c they cost 0.68 meV per magnetic atom more, so K = −1.90 MJ/m³, to within about 0.06 from the k-points and how they are summed.", "In meV per magnetic atom, the energy along a less that along c is made of −0.63 from spin–orbit coupling in second variation with smearing, −0.05 from removing the smearing and −0.01 from the dipolar fields between the atoms (without a sample's shape). Half the change in each element's spin–orbit energy is Fe −0.25, Pd −0.38. That splits what two elements cause together equally between them, and would add up to the first part if second order were exact.", "Orbital moments are means over a site's atoms, projected on orthogonalised (Löwdin) atomic orbitals, in second variation, and positive where parallel to the atom's spin.", "As a magnet it has no easy axis, and so no magnetic hardness.", "The dipolar part is summed over the spin density of the run without spin–orbit coupling. It leaves out each atom's field on itself, taking an atom to be all the points that lie nearest to it.", "In its projected form, r²SCAN sees the spin density only along the direction that is being tested, so a tilt of the spins away from that direction has no exchange field.", "The finest k-mesh has 3,456 points. The directions' energies are summed on it by tetrahedra, which have no smearing but converge more slowly with the k-mesh. The density, the spin and orbital moments and the elements' shares have a Gaussian smearing of 0.1 eV. The PAW data and the cutoff, of 561 eV, are the defaults of the DFT code.", "The anisotropy is for 0 K, and includes the dipolar energy. We haven't tested the orbital moments against measurements. The anisotropy belongs to the distorted crystal, and can be quite different in space group Fm-3m, with which the relaxation began.", "The remaining notes are on the crystal's structure and ground state.", "The crystal's relaxation began in space group Fm-3m with 4 atoms in the primitive cell, and didn't keep that symmetry.", "Another structure of this formula, one built by analogy with a form of MnPd₃, in space group I4/mmm too but with its atoms arranged differently, lies 6 meV per atom below the crystal."]}, "run_times": {"this_property": ["r²SCAN single point (8 atoms, 432 k-points, spin-polarised): 30 s on 4 vCPUs (Intel Xeon).", "NumPy and SciPy, dipolar sum over the spin density: 4 s on 4 vCPUs (Intel Xeon).", "r²SCAN single point with force-theorem magnetic anisotropy, continued from the converged state (8 atoms, 432 k-points, 3,456-point k-mesh for the non-self-consistent bands, spin-polarised): 5.9 min on 4 vCPUs (Intel Xeon).", "Together these used 26 vCPU-minutes."]}}